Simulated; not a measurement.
{"formula": "GaNbF6", "space_group": "P312", "property": "surface energy and band edges", "of": {"face": "(0 0 0 1)", "termination": "half a plane of Ga, with 3 F at 1.79 Å beneath it as cut"}, "method": {"name": "r²SCAN on a slab", "program": "dft"}, "notes": ["The cut leaves half of one plane on each side, and a face that ends in a whole plane can have very different values.", "The cut breaks 12.3 Ga–F (2.60 Å) bonds per nm², for the two new faces together.", "The slab is bare and stoichiometric. A learned potential (PET-OMat) chose its cut and starting positions, from which r²SCAN relaxed it.", "The remaining notes are on the crystal's structure and ground state.", "The gap of a halide in r²SCAN is typically 25 to 35% too narrow, by our tests."], "caution": "Some of these results are doubtful; see the notes after them.", "structure": {"cell": {"a": 5.3, "c": 5.81}, "sites": [["Ga", "1a", 0, 0, 0], ["Nb", "1d", "1/3", "2/3", 0.5], ["F", "6l", 0.0415, 0.3747, 0.3079]], "relaxed_in": "r²SCAN", "starting_structure": "a calculated one from the Alexandria database", "slab": {"atoms": 48, "thickness_A": 17.4, "surface_cell": {"a": 5.3, "b": 9.18, "gamma": 90.0}}}, "values": {"surface_energy_J_per_m2": null, "ionisation_energy_eV": null, "electron_affinity_eV": null}, "ground_state": {"method": "r²SCAN", "program": "dft", "energy_above_hull_meV_per_atom": 75, "magnetic_order": "none"}, "notes_on_the_results": {"notes": ["More than 3.5 Å below the face, neighbouring atoms move 0.9 Å against each other as the slab relaxes, so it may no longer be a piece of this crystal. So its figures are unreliable, and none is given as a value."], "on_the_method": {"known_error": "None applies, since it gives no value."}}, "run_times": {"this_property": ["The learned potential PET-OMat, first guess at the structure, which DFT may not use (8 atoms): 14 s on 4 vCPUs (AMD EPYC).", "The learned potential PET-OMat, screening and relaxations of candidate slabs, 4 runs (at most 128 atoms): from 95 s (1 face) to 7.7 min (13 faces) on 16 vCPUs (AMD EPYC), summing to 14 min.", "r²SCAN relaxation in a fixed cell, 4 runs (cell with vacuum): from 28 s (32 atoms, 6 k-points, 9 steps) to 3.0 min (48 atoms, 6 k-points, 16 steps) on 16 vCPUs (Intel Xeon), summing to 5.4 min.", "r²SCAN single point, 5 runs (cell with vacuum): from 19 s (48 atoms, 9 k-points) to 42 s (40 atoms, 12 k-points) on 16 vCPUs (Intel Xeon), summing to 2.4 min.", "r²SCAN single point, 4 runs: from 13 s (8 atoms, 117 k-points) to 23 s (16 atoms, 60 k-points) on 4 vCPUs (Intel Xeon), summing to 73 s.", "r²SCAN single point with band energies (48 atoms, 12 k-points, bands at 18 k-points, cell with vacuum): 51 s on 16 vCPUs (Intel Xeon).", "r²SCAN single point with band energies (8 atoms, 4×4×4 k-mesh, bands at 1 k-point): 12 s on 4 vCPUs (Intel Xeon).", "HSE06 single point with band energies (8 atoms, 4×4×4 k-mesh, bands at 2 k-points): 23 s on 16 vCPUs (AMD EPYC).", "Together these used 6.2 vCPU-hours.", "These runs were for 4 cuts of its faces together."]}}